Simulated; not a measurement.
{"title": "Selective deposition: the packing of a layer of aniline on bare Mo(110)", "series": [{"series": "Selective deposition: a layer of aniline on each surface", "what_changes": "the surface"}, {"series": "Selective deposition: a layer of each inhibitor on bare Mo(110)", "what_changes": "the inhibitor"}], "layer": "a layer of C₆H₆N from aniline, held by N–Mo and C–Mo bonds", "equation": "aniline → C₆H₆N* + ½ H₂", "notation": "A star marks what is bound to the surface.", "method": {"slab": "The slab was cut from the bulk crystal, with 4 atomic layers. The lowest 2 are held at the bulk's places. Its pattern was then repeated in a wider cell. For this record DFT relaxed all but the 44 held atoms of the slab's 88 (Mo₈₈), in a periodic cell of 12.96 by 13.34 Å at 117° (1.54 nm²) that is 25 Å high.", "dft": "Plane-wave PAW DFT, with a cutoff of 510 eV (around which the plane waves fade out), a 2×2 mesh of k-points shifted from Γ by 0.5 and 0.5 of a step, Gaussian smearing of 0.2 eV and a dipole correction. Each gas is one molecule in a box, at the same cutoff. Structures were converged on r²SCAN+rVV10's own forces, nearly always to 0.04 eV/Å, and to 0.1 unless a doubt says otherwise, by our optimiser, in which a learned potential only chooses the next point. Each energy is then a single point with a search for lower electronic states, magnetic ones included. The values in optB88-vdW, rev-vdW-DF2 and RPBE are such single points on r²SCAN+rVV10's structures, and not those methods' own minima or saddles. RPBE has no dispersion term, so can put a state that dispersion binds, as it does a large adsorbed molecule, far too high.", "form": "Its form is the product of a first reaction on the clean face: scission of its N–H bond. Our rule on r²SCAN+rVV10's rates picked it as the likeliest to last, of the forms that were calculated. The hydrogen that it leaves on the face is taken to go as H₂, with no barrier calculated. The fragment may well go on to lose more, which this layer leaves out.", "search": "Molecules were added one at a time, from 501 starts in all, which the potential PET-MAD (PET-MAD-S 1.6, learned from r²SCAN without spin), with D3(BJ) added, relaxed and ranked. The molecules could change their sites, and evenly spaced starts were tried too. The best were also annealed from 450 K with a second learned potential. At each listed coverage DFT took a few steps from the best few of each search, and relaxed the lowest. A lower packing may exist."}, "known_errors": ["This method's transition states missed our check against measurements: r²SCAN+rVV10 put 18 of 19, mostly of small molecules on silicon and metals, lower against the gas than experiments do, and was off by 0.38 eV on average (76% of their mean size, or 3.7 decades in a rate at 250 °C), and rev-vdW-DF2 by 0.30 eV (59%). A second check judged r²SCAN+rVV10's mean errors by pass marks that we fixed beforehand. Its measurements are mostly of small molecules, and its desorptions mostly of weakly bound ones, near 200 K. The 55 free-energy barriers to desorption from metals were 22% off, mostly too high, which passes, but is no better than guessing one value for all (rev-vdW-DF2 was 30% off, mostly too low, and misses). Without Au and Ag r²SCAN+rVV10's error is 32%, which would miss. The 31 on bare oxides and graphite were 18% off, which passes (rev-vdW-DF2 was 29% off, and misses). The 20 prefactors of desorption were 1.5 decades off, mostly too high, which only just passes, but is no better than guessing one value for all. The 16 free-energy barriers to a first reaction on metals were 26% off, mostly too low, which misses (rev-vdW-DF2 was 26% off, mostly too low, and misses). The 14 free-energy barriers to a layer's decomposition on metals were 51% off, mostly too high, which misses, and is no better than guessing one value for all (rev-vdW-DF2 was 50% off, and misses). The worst was four times too high, in a perfect layer that left its fragments no free site, and 3 more layers gave no value. The 10 chances that a precursor reacts at a collision were 4.2 decades off, too high in 8, which misses, and is no better than guessing one value for all (rev-vdW-DF2 was 4.0 decades off, too high in 8, and misses). About half of those references are our estimates from the dose that saturates a face, whereas the calculation is for its best site. The 12 chances that H₂ or CH₄ reacts at a collision with a metal were 1.6 decades off, too high in 12, which passes (rev-vdW-DF2 was 1.0 decades off, too high in 10, and passes). The 43 full layers' densities were 27% off, which misses. On metals the outcome was right for 42 of 43 molecules that react on heating, and 18 of 27 that leave whole, which misses. Another 5 of its slowest cases hadn't ended. No rate was checked for a precursor of Mo, Ru or Hf, on a native oxide, or for any precursor on a layer.", "Of 30 random early layers that were searched again, twice as hard and from another seed, 28 (nine on conductors) were compared in r²SCAN+rVV10, as the other two had since been given another form. The full layer's count changed in 10 (36%), by one molecule in seven and by two in three, so its density is rough. At the same coverage the mean energy of adding moved by 0.05 eV on average (4% of its mean size), either way. The first molecule's moved by over 0.1 eV in five, and by 0.69 eV (32%) at most.", "Every molecule takes one form, that of the first on the clean face, and counts only if it lies about as close to the face as that. Later reactions, such as further bonds to the face or cross-links, are left out, as are the barriers to adding each molecule. The cell holds a whole number of molecules, so the density comes in steps of 0.65 per nm². A real layer has disorder and gaps that so small a cell can't show.", "Energies are electronic ones, extrapolated to no smearing, with no zero-point, thermal or entropy terms and no spin–orbit coupling. They hold for this slab and coverage, and the slab's size wasn't varied for this case.", "These are calculated steps on ideal slabs, and no forecast of whether or where a film grows, even where the methods agree. A rule that we built on such steps called 22 of 50 published cases of selective deposition rightly (44%), where always saying “no selectivity” gets 25."], "coverages": {"about": "An energy of adding is the equation's, for each molecule that was added since the row before, and is negative where that is favourable. Heights are those of each molecule's top atom above the clean face's four highest heavy atoms. The hidden share and the widest opening (a circle's diameter) are of the molecules' van der Waals spheres, seen from straight above. The spacing is the mean distance to the nearest molecule's foot. Charges are Bader's, for each molecule's largest fragment. All but the energies are r²SCAN+rVV10's.", "in_order": [{"molecules": 0, "per_nm2": 0.0, "dipole_e_Å": 0.1, "work_function_eV": 4.76}, {"molecules": 1, "per_nm2": 0.7, "energy_of_adding_eV": {"r²SCAN+rVV10": -3.31, "rev-vdW-DF2": -3.06, "optB88-vdW": -2.84, "RPBE": -1.16}, "bonds_to_the_face": {"N–Mo": {"for_each_molecule": 2.0, "mean_Å": 2.23}, "C–Mo": {"for_each_molecule": 8.0, "mean_Å": 2.41}}, "heights_Å": [2.9], "spacing_Å": 13.0, "hidden_share": 0.25, "widest_opening_Å": 8.3, "charge_e": -1.42, "dipole_e_Å": 0.6, "work_function_eV": 4.17}, {"molecules": 2, "per_nm2": 1.3, "bonds_to_the_face": {"N–Mo": {"for_each_molecule": 2.0, "mean_Å": 2.2}, "C–Mo": {"for_each_molecule": 8.5, "mean_Å": 2.4}}, "heights_Å": [3.0, 3.0], "spacing_Å": 7.1, "hidden_share": 0.5, "widest_opening_Å": 6.7, "charge_e": -1.59, "dipole_e_Å": 1.1, "work_function_eV": 3.56}, {"molecules": 3, "per_nm2": 2.0, "bonds_to_the_face": {"N–Mo": {"for_each_molecule": 2.3, "mean_Å": 2.29}, "C–Mo": {"for_each_molecule": 9.0, "mean_Å": 2.43}}, "heights_Å": [2.8, 2.9, 2.9], "spacing_Å": 6.0, "hidden_share": 0.72, "widest_opening_Å": 4.7, "charge_e": -1.61, "dipole_e_Å": 1.34, "work_function_eV": 3.27}, {"molecules": 4, "per_nm2": 2.6, "is": "the full layer", "bonds_to_the_face": {"N–Mo": {"for_each_molecule": 2.2, "mean_Å": 2.29}, "C–Mo": {"for_each_molecule": 9.5, "mean_Å": 2.43}}, "heights_Å": [2.8, 2.8, 2.9, 2.9], "spacing_Å": 5.7, "hidden_share": 0.93, "widest_opening_Å": 1.1, "charge_e": -1.66, "dipole_e_Å": 1.47, "work_function_eV": 3.11}, {"molecules": 5, "per_nm2": 3.3, "is": "one more than the full layer", "bonds_to_the_face": {"N–Mo": {"for_each_molecule": 2.0, "mean_Å": 2.22}, "C–Mo": {"for_each_molecule": 4.8, "mean_Å": 2.42}}, "heights_Å": [2.8, 2.8, 2.8, 6.4, 6.6], "spacing_Å": 4.3, "hidden_share": 0.93, "widest_opening_Å": 1.8, "charge_e": -1.19, "dipole_e_Å": 1.39, "work_function_eV": 3.19}]}, "full_layer": {"criterion": "By our own criterion the layer is full once further molecules would each gain over 2.0 eV less than the first, on average. That is, roughly and within bounds of our own, how much more weakly a molecule could bind and still be taken up and stay at 200 °C.", "molecules": 4, "per_nm2": 2.6, "count_by_each_method_among_the_listed_coverages": {"r²SCAN+rVV10": 4, "rev-vdW-DF2": 4, "optB88-vdW": 4, "RPBE": 5}}, "values": [{"quantity": "the energy of adding the first molecule", "eV": {"r²SCAN+rVV10": -3.31, "rev-vdW-DF2": -3.06, "optB88-vdW": -2.84, "RPBE": -1.16}, "agreement": "The slab's 3 methods with dispersion agree on the sign, and span 0.47 eV, or 14% of r²SCAN+rVV10's value. RPBE, without dispersion, has the same sign as r²SCAN+rVV10."}, {"quantity": "the mean energy of adding a molecule, up to the full layer", "eV": {"r²SCAN+rVV10": -3.01, "rev-vdW-DF2": -2.77, "optB88-vdW": -2.57, "RPBE": -0.65}, "agreement": "The slab's 3 methods with dispersion agree on the sign, and span 0.44 eV, or 15% of r²SCAN+rVV10's value. RPBE, without dispersion, has the same sign as r²SCAN+rVV10."}], "notes": ["On a 3×3 mesh of k-points, r²SCAN+rVV10 moves the first molecule's energy by -0.01 eV (0%).", "On a 3×3 mesh of k-points, r²SCAN+rVV10 moves the full layer's mean energy by +0.00 eV (0%).", "optB88-vdW's values are less sure, since the program warned of the cell with 5 molecules (density in vacuum).", "rev-vdW-DF2's values are less sure, since the program warned of the cell with 5 molecules (density in vacuum)."], "structure": {"about": "The full layer as r²SCAN+rVV10 relaxed it, in Å, without the hydrogens on carbon. The vacuum lies along +z.", "cell_in_the_plane": [[12.96, 0.0], [-6.1, 11.86]], "molecules": ["N 2.73 10.54 14.39; C 2.80 9.12 14.56; C 1.62 8.31 14.85; C 1.75 6.87 14.79; C 3.07 6.24 14.86; C 4.22 7.08 14.72; C 4.12 8.54 14.71; H 2.52 11.05 15.25", "N 7.36 5.89 14.34; C 7.08 4.47 14.48; C 5.75 4.02 14.80; C 5.47 2.60 14.81; C 6.56 1.63 14.84; C 7.92 2.11 14.94; C 8.17 3.52 14.69; H 7.38 6.35 15.25", "N 3.93 -0.04 14.34; C 3.65 -1.47 14.48; C 2.31 -1.92 14.80; C 2.04 -3.33 14.81; C 3.13 -4.30 14.84; C 4.49 -3.82 14.94; C 4.74 -2.41 14.69; H 3.95 0.42 15.25", "N -0.70 4.61 14.39; C -0.63 3.18 14.56; C -1.81 2.38 14.85; C -1.68 0.94 14.79; C -0.36 0.31 14.86; C 0.78 1.15 14.72; C 0.69 2.61 14.71; H -0.91 5.12 15.25"], "atoms_of_the_face_that_they_are_bonded_to": "Mo 6.14 6.48 12.61; Mo 4.14 11.38 12.76; Mo 3.93 8.59 12.54; Mo 3.44 5.92 12.64; Mo 7.98 1.70 12.74; Mo 1.57 10.76 12.60; Mo 1.22 8.07 12.71; Mo 0.71 5.44 12.76; Mo 5.64 3.76 12.63; Mo 5.33 1.03 12.79; Mo -1.07 10.22 12.53; Mo -1.55 7.63 12.74; Mo -1.86 4.83 12.60; Mo 2.71 0.55 12.61; Mo -3.89 9.69 12.63; Mo 8.76 6.96 12.79; Mo 8.46 4.29 12.53; Mo 0.50 2.66 12.54; Mo 0.01 -0.01 12.64; Mo 10.76 2.14 12.71"}, "run_times": ["search for a layer's packing with the learned potential PET-MAD and D3(BJ), 8 runs (101 to 192 atoms): 246 to 1,268 s each on 32 vCPUs (AMD EPYC).", "r²SCAN+rVV10 relaxation, with the learned potential PET-MAD choosing the steps, 4 runs (88 to 166 atoms): 90 to 438 s each on 16 vCPUs (AMD EPYC).", "r²SCAN+rVV10 single point, with a search for lower electronic states, 11 runs (88 to 179 atoms): 691 to 1,296 s each on 16 vCPUs (AMD EPYC).", "anneals by molecular dynamics, and relaxations with a learned potential, and not DFT, 7 runs (101 to 179 atoms): 33 to 143 s each on one shared H100.", "r²SCAN+rVV10 start of a relaxation, with the learned potential PET-MAD choosing the steps, 35 runs (101 to 179 atoms): 203 to 716 s each on 16 vCPUs (AMD EPYC, Intel Xeon).", "r²SCAN+rVV10 relaxation of a molecule in the DFT code, with the learned potential PET-MAD choosing the steps, 2 runs (2 to 14 atoms): 13 to 44 s each on 8 vCPUs (AMD EPYC).", "r²SCAN+rVV10 single point of a molecule in the DFT code, with a search for lower electronic states, 2 runs (2 to 14 atoms): 14 to 64 s each on 8 vCPUs (AMD EPYC).", "search for a layer's weakest molecule with the learned potential PET-MAD and D3(BJ) (140 atoms): 42 s on 16 vCPUs (Intel Xeon).", "rev-vdW-DF2 single point, with a search for lower electronic states, 6 runs (88 to 153 atoms): 484 to 627 s each on 16 vCPUs (AMD EPYC).", "optB88-vdW single point, with a search for lower electronic states, 6 runs (88 to 153 atoms): 434 to 605 s each on 16 vCPUs (AMD EPYC).", "RPBE single point, with a search for lower electronic states, 6 runs (88 to 153 atoms): 555 to 742 s each on 16 vCPUs (AMD EPYC).", "rev-vdW-DF2 single point of a molecule in the DFT code, with a search for lower electronic states, 2 runs (2 to 14 atoms): 14 to 30 s each on 8 vCPUs (AMD EPYC).", "optB88-vdW single point of a molecule in the DFT code, with a search for lower electronic states, 2 runs (2 to 14 atoms): 14 to 28 s each on 8 vCPUs (AMD EPYC).", "RPBE single point of a molecule in the DFT code, with a search for lower electronic states, 2 runs (2 to 14 atoms): 7 to 15 s each on 8 vCPUs (AMD EPYC).", "r²SCAN+rVV10 single point, with a search for lower electronic states, 2 runs (101 to 140 atoms): 897 to 911 s each on 32 vCPUs (AMD EPYC)."]}